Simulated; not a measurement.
{"formula": "MnNiRuGe", "space_group": "F-43m", "property": "Bader charges", "method": {"name": "r²SCAN, with Bader's analysis of the density", "program": "our DFT code", "known_error": "In our tests on over 100 crystals, our DFT code's and VASP's mean charges of an element differed by 0.01 e in the median, and by about 0.3 e at most, in perchlorates, where our DFT code's match a calculation with all the electrons."}, "notes": ["A Bader charge is not an oxidation state: in a salt it's usually smaller, and in an alloy it also counts how the atoms share the space.", "Our own script averages the atoms' charges, and gives any maximum of the density on a bond between two like atoms of a non-metal or metalloid to those atoms.", "Electrons between the atoms, as in an electride, count as an atom's unless the density has a maximum there.", "The remaining notes are on the crystal's structure and ground state.", "r²SCAN can give a metal moments that are too large, or that the real one lacks, and can choose the wrong order."], "values": {"mean_charges_e": {"Mn": 0.74, "Ni": -0.14, "Ru": -0.69, "Ge": 0.09}, "mean_basin_volumes_Å3": {"Mn": 10.1, "Ni": 11.8, "Ru": 16.4, "Ge": 13.4}}, "structure": {"cell": {"a": 5.91}, "sites": [["Mn", "4a", 0, 0, 0], ["Ni", "4c", 0.25, 0.25, 0.25], ["Ru", "4d", 0.75, 0.75, 0.75], ["Ge", "4b", 0.5, 0.5, 0.5]], "relaxed_in": "r²SCAN", "starting_structure": "a calculated one from the Open Quantum Materials Database"}, "ground_state": {"method": "r²SCAN", "program": "our DFT code", "energy_above_hull_meV_per_atom": 44, "magnetic_order": "ferromagnetic"}, "run_times": {"this_property": ["Our DFT code, r²SCAN single point with Bader charges (4 atoms, 16×16×16 k-mesh, spin-polarised): 44 s on 4 vCPUs (Intel Xeon)."]}}